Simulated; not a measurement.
{"formula": "PdPtCu2", "space_group": "Cmmm", "property": "Bader charges", "method": {"name": "r²SCAN, with Bader's analysis of the density", "program": "our DFT code", "known_error": "In our tests on over 100 crystals, our DFT code's and VASP's mean charges of an element differed by 0.01 e in the median, and by about 0.3 e at most, in perchlorates, where our DFT code's match a calculation with all the electrons."}, "notes": ["A Bader charge is not an oxidation state: in a salt it's usually smaller, and in an alloy it also counts how the atoms share the space.", "Our own script averages the atoms' charges, and gives any maximum of the density on a bond between two like atoms of a non-metal or metalloid to those atoms.", "Electrons between the atoms, as in an electride, count as an atom's unless the density has a maximum there.", "The values leave out spin–orbit coupling."], "structure": {"cell": {"a": 5.541, "b": 7.003, "c": 2.753}, "sites": [["Pd", "2a", 0, 0, 0], ["Pt", "2b", 0.5, 0, 0], ["Cu", "4f", 0.25, 0.25, 0.5]], "relaxed_in": "r²SCAN", "starting_structure": "a calculated one from the Alexandria database"}, "values": {"mean_charges_e": {"Pd": -0.19, "Pt": -0.48, "Cu": 0.34}, "mean_basin_volumes_Å3": {"Pd": 15.2, "Pt": 17.3, "Cu": 10.5}}, "ground_state": {"method": "r²SCAN", "program": "our DFT code", "energy_above_hull_meV_per_atom": 10, "magnetic_order": "none"}, "run_times": {"this_property": ["Our DFT code, r²SCAN single point with Bader charges (4 atoms, 4,000 k-points): 40 s on 4 vCPUs (AMD EPYC)."]}}